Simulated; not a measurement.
{"formula": "PaOSeI", "space_group": "R3m", "property": "Bader charges", "method": {"name": "r²SCAN+rVV10, with Bader's analysis of the density", "program": "our DFT code", "known_error": "In our tests on over 100 crystals, our DFT code's and VASP's mean charges of an element differed by 0.01 e in the median, and by about 0.3 e at most, in perchlorates, where our DFT code's match a calculation with all the electrons."}, "notes": ["A Bader charge is not an oxidation state: in a salt it's usually smaller, and in an alloy it also counts how the atoms share the space.", "Our own script averages the atoms' charges, and gives any maximum of the density on a bond between two like atoms of a non-metal or metalloid to those atoms.", "The values leave out spin–orbit coupling.", "The remaining notes are on the crystal's structure and ground state.", "Few compounds of Pa have been made, so a missing competing phase is likelier than usual.", "The ground state's two gaps alone don't show whether spin–orbit coupling has inverted the bands.", "Where empty 5f levels set the gap, that in r²SCAN+rVV10 can be far narrower than a hybrid functional's, and we haven't tested it against measurement.", "With spin–orbit coupling a gap in r²SCAN+rVV10 is usually too narrow, unless the bands are inverted, so it needn't be nearer the real one than the gap without."], "values": {"mean_charges_e": {"Pa": 2.48, "O": -1.22, "Se": -0.81, "I": -0.46}, "mean_basin_volumes_Å3": {"Pa": 17.5, "O": 10.8, "Se": 31.1, "I": 37.6}}, "structure": {"cell": {"a": 3.88, "c": 22.337}, "sites": [["Pa", "3a", 0, 0, 0], ["O", "3a", 0, 0, 0.3254], ["Se", "3a", 0, 0, 0.7478], ["I", "3a", 0, 0, 0.5575]], "relaxed_in": "r²SCAN+rVV10", "starting_structure": "a calculated one from the Alexandria database"}, "ground_state": {"method": "r²SCAN+rVV10", "program": "our DFT code", "energy_above_hull_meV_per_atom": 0, "magnetic_order": "none"}, "run_times": {"this_property": ["Our DFT code, r²SCAN+rVV10 single point with Bader charges (4 atoms, 400 k-points): 24 s on 4 vCPUs (Intel Xeon)."]}}